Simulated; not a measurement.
{"formula": "Zr8Co2Zn", "space_group": "C2/m", "property": "magnetic ground state among collinear orders", "method": {"name": "r²SCAN", "program": "dft", "known_error": "On metals of V to Ni other than oxides and halides in our tests, it told rightly whether a magnet has a net moment or is an antiferromagnet in 82 of 96, made strong magnets' net moments 14% too large on average, and gave moments to 13 of 22 that have no magnetic order. Its competing phases and elements may have used any of our builds. Put on one zero, their energies agreed within 0.13 meV per atom in nine of ten, but about one magnetic run in fifty ended in another state."}, "notes": ["r²SCAN puts the magnetic metals Cr, Fe and Co too low in energy beside many of their compounds, so one that has been made can seem unstable, most of all where that element is among its competing phases."], "structure": {"cell": {"a": 15.7, "b": 4.643, "c": 6.157, "beta": 99.89}, "sites": [["Zr", "4i", 0.0907, 0, 0.4458], ["Zr", "4i", 0.1734, 0, 0.9633], ["Zr", "4i", 0.3075, 0, 0.6702], ["Zr", "4i", 0.4605, 0, 0.2512], ["Co", "4i", 0.2928, 0, 0.2687], ["Zn", "2a", 0, 0, 0]], "relaxed_in": "r²SCAN", "starting_structure": "a calculated one from the Alexandria database"}, "values": {"magnetic_order": "none", "kind_of_order_is_decided_in_this_method": true, "net_moment_μB_per_formula_unit": 0.0}, "ground_state": {"method": "r²SCAN", "program": "dft", "energy_above_hull_meV_per_atom": 78}, "notes_on_the_results": {"notes": ["No lower state came from starting with parallel or opposed spins."]}}